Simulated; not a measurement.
{"formula": "MoS2", "space_group": "R3m", "property": "point defect", "of": {"defect": "S on Mo's site"}, "method": {"name": "HSE06 supercell at one k-point, with the atoms relaxed from where r²SCAN+rVV10 left them after a search in PBEsol, and corrected for its size, with r²SCAN+rVV10's changes of energy in a larger supercell of 96 atoms", "program": "VASP 6.6.1, with our DFT code for the band gap and the permittivities, our DFT code for the step to the valence-band top and the gap's change on relaxing, and pydefect 0.10.1 for the correction", "known_error": "This sort of defect wasn't checked systematically, but donors' levels deeper than 0.1 eV were 0.3 eV from measured ones on average, and anion vacancies' 0.5 eV; those tests had no larger supercell and no relaxation in the hybrid. Any check of this hybrid's levels against measurement, here or in the notes, used r²SCAN's step from the supercell's highest filled level to the valence-band top. None was repeated with the hybrid's own step, which is used here. That step is calculated in our DFT code, and is taken to be the same in VASP."}, "notes": ["Charges from +2 to −4 were calculated, in a supercell of 48 atoms whose images lie 9.6 Å apart. There, at one mean-value k-point, away from Γ, VASP relaxed 31 defect structures with PBEsol, and then, with r²SCAN+rVV10, the best at each charge that the defect held. A relaxation stops, often at its first step in the second functional, once it is predicted to gain under 4 meV more in the first or 8 meV in the second, and that gain is counted. One that runs out of steps may have up to 50 meV left. The size correction (after Kumagai and Oba) uses a static permittivity of 5.9 to 15.0 by axis.", "Only the nearest neighbours are listed, so longer bonds may be left out."], "caution": "Some of these results are doubtful; see the notes after them.", "values": {"host_band_gap_eV": 1.28, "stable_charges": [0, -1], "further_charges_may_be_stable": true, "transition_levels": [{"charges": "0/-1", "above_valence_band_eV": 0.67, "below_conduction_band_eV": 0.61}], "capture_of_a_carrier": {"charge_before": -1, "captures": "hole", "zero_phonon_line_eV": 0.67, "relaxation_energy_eV": 0.04, "mean_phonon_energy_meV": null, "huang_rhys_factor": null, "classical_barrier_to_nonradiative_capture_eV": null, "emission_peak_if_radiative_eV": 0.63, "emission_width_at_300_K_eV": 0.1}}, "structure": {"cell": {"a": 3.175, "c": 18.582}, "sites": [["Mo", "3a", 0, 0, 0], ["S", "3a", 0, 0, 0.2497], ["S", "3a", 0, 0, 0.417]], "relaxed_in": "r²SCAN+rVV10", "starting_structure": "a measured one from the Crystallography Open Database"}, "ground_state": {"method": "r²SCAN+rVV10", "program": "our DFT code", "energy_above_hull_meV_per_atom": 0, "magnetic_order": "none"}, "notes_on_the_results": {"notes": ["VASP then relaxed the perfect cell and seven of the defect's structures in HSE06, on the same lattice but without dispersion forces. The perfect cell's atoms moved by up to 0.02 Å, which gained 0.16 eV, and the defect's structures were given the same moves beforehand. The valence-band top is the perfect cell's highest level, moved by HSE06's own step from its k-point to the true top. The gap of 1.28 eV is HSE06's by our DFT code on r²SCAN's structure, less the 0.14 eV by which relaxing narrowed it in the crystal's own cell. The step from the perfect cell's highest filled level to the valence-band top is 0.59 eV, by two HSE06 runs in our DFT code: the relaxed perfect supercell at its one k-point, and the crystal's own cell on a k-mesh, with its atoms given that part of the supercell's moves which keeps the crystal's symmetry. Having only one k-point shifts that level, usually downwards through the exact exchange, and counting the step from it cancels that error.", "With r²SCAN+rVV10, VASP also relaxed the states that are stable or nearly so in a larger supercell, of 96 atoms whose images lie 12.7 Å apart, and corrected them likewise. That changed their energies by +0.20 eV at 0, +0.28 eV at −1 and +0.41 eV at −2. HSE06 wasn't run in that cell, and its energies at those charges are given the same changes. A still larger cell might move a level by up to as much again, either way.", "Not every state passed its checks in the larger supercell: at a charge of +1, a carrier that was held in the first cell didn't stay localised there; at a charge of −3, a carrier that was held in the first cell didn't stay localised there. So that cell gives no settled energy at a charge of +1 or −3. Any figure for those charges is only rough, and takes its change from the nearest states that passed, as +0.20 eV at +1 and +0.41 eV at −3.", "As the Fermi level rises through the gap, the defect's charge goes from 0 to −1. (0/−1) lies 0.67 eV above the valence-band top and 0.61 eV below the conduction-band bottom. It isn't known whether the defect can turn positive.", "At a charge of 0, it has 4 S at 2.27 Å and 2 Mo at 2.60 Å, where Mo had 6 S at 2.39 Å, and lies 0.8 Å off the site. At a charge of −1, with one unpaired electron and 61% of the atoms' spin on two Mo, it has 4 S at 2.27 to 2.29 Å and 2 Mo at 2.60 Å, where Mo had 6 S at 2.39 Å, and lies 0.7 Å off the site.", "The defect's own relaxation in HSE06 gained 0.01 eV at +2, 0.01 eV at +1, 0.01 eV at 0, 0.01 eV at −1, 0.01 eV at −2, 0.02 eV at −3 and 0.03 eV at −4.", "At a charge of −1 the defect can capture a hole from the valence-band top, which frees 0.67 eV. The atoms then move, by 0.5 amu^½ Å in mass-weighted distance, and give 0.04 eV to phonons, so the emission peaks at 0.63 eV. They relax too little within the cell for the phonons' energy to be told from noise, but by a classical estimate the band is 0.10 eV wide at half its height at 300 K. As it came, that energy is 43 meV, for a Huang–Rhys factor of 0.9, which is only for information. The two states' parabolas cross 2.6 eV up, which is the classical barrier to capture without light. Any error in HSE06's gap passes into these energies. With so little relaxation the barrier can't be told from noise either. In our one test, HSE06 put the emission of C in GaN 0.6 eV too low.", "Not every starting structure settled in the search for a distortion that traps a hole at a charge of −2, so a lower state at a charge of −1 may have been missed.", "The remaining notes are on the crystal's structure and ground state.", "At its size, the gap in r²SCAN+rVV10 is typically 20 to 40% too narrow, by our tests, and can be under half the real one."]}, "run_times": {"this_property": ["Our DFT code, r²SCAN single point, 2 runs (3 atoms): 2 s (196 k-points) and 3 s (722 k-points) on 4 vCPUs (AMD EPYC).", "Our DFT code, r²SCAN single point with band energies, 3 runs (3 atoms): from 6 s (196 k-points, bands at 38 k-points) to 9 s (196 k-points, bands at 151 k-points) on 4 vCPUs (AMD EPYC), summing to 23 s.", "Our DFT code, HSE06 single point with band energies (3 atoms, 432 k-points, bands at 2 k-points): 18 s on 16 vCPUs (AMD EPYC).", "Our DFT code, r²SCAN DFPT Γ-point phonons, permittivity and Born charges with their ground state (3 atoms, 338 k-points, further k-points of its own for the field's response): 28 s on 4 vCPUs (AMD EPYC).", "pydefect, finite-size charge corrections, 41 runs: 2 to 4 s each on 4 vCPUs, summing to 99 s.", "Our DFT code, HSE06 single point of the perfect supercell for the step to the valence-band top (48 atoms, 1 k-point): 14 s on 16 vCPUs (Intel Xeon).", "Our DFT code, HSE06 single point with band edges, on the relaxed atoms, for the step to the valence-band top (3 atoms, 324 k-points): 12 s on 16 vCPUs (Intel Xeon).", "Our DFT code, HSE06 single point with band edges for the step to the valence-band top (3 atoms, 324 k-points): 8 s on 16 vCPUs (Intel Xeon).", "Its runs, timed or not, include those on the perfect crystal, and the semilocal search for the defect's structures."]}}